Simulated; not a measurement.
{"film": "amorphous In–Ga–Zn oxide (In:Ga:Zn = 3:1:2)", "defect": "a doubly ionised oxygen vacancy", "series": "Oxygen vacancies in whole cells of amorphous In–Ga–Zn oxides, from film to film", "method": "Plane-wave PAW DFT in our DFT code, at the one k-point (¼, ¼, ¼) and at the film's own fixed lattice. r²SCAN found the structures, with the middle of a smooth cutoff at 330 eV in the searches and then at 540 eV. HSE06, DD-PBE0 and HISS are single points at those structures, at 510 eV. DD-PBE0 has 1/ε∞ = 0.26 of exact exchange, by the film's calculated ε∞, and HISS is a double range-separated hybrid. An even number of electrons was relaxed without spin, and then tested for a lower magnetic state in r²SCAN, but not in the hybrids. \"HSE06, relaxed\" has each structure converged again in HSE06. The search alone was at the k-point (½, ½, ½). A site is named by the metals about its O in the perfect film. A vacancy's site is the O's place that is left over when all O are matched to those by the least movement. The vacancy was relaxed at every O, and again with each near O halfway into it. Further starts came from a learned potential, which relaxed nine hard shakes at every O, and annealed the 16 lowest sites for 16 ps at up to 900 K. The neutral vacancy was relaxed at every O and about the lowest ionised forms, with metals drawn together, but had no anneal of its own, which may raise the level. A neutral form counts only if it keeps its electrons, though one that gives them to the conduction band may lie lower. A minimum or a hop wasn't kept if its atoms that move over 0.5 Å (16 or more, for a neutral form) form a chain across the cell, and so join their own images. A glass can relax for good when it's disturbed. So at low or limiting minima the defect was undone and the film relaxed, and any gain of over 0.05 eV was added back there, and at each minimum that is nearer to that film than to the first. That test can miss a gain, so a low site may still owe some of its depth to one. It can also find a gain that a form hadn't taken, which puts that form too high. A vacancy's O was put back in its own place and in other holes, 24 of them for the lowest sites. A minimum's chain across the cell was counted from the first film. But once the search had ended, up to two refused minima of charge +2 were tested further, if they lay over 0.05 eV under the lowest and had no chain as counted from a film that had relaxed for good. Each was kept if it stayed that low after more tests for a gain, and also after allowing for its change against plain vacancies in a cell four times as large. A gain that those tests found was also added back at any kept minimum that is nearer to its film than to every earlier one. The table's energies are r²SCAN single points at 540 eV on the search's structures. An O's lowest minimum may also be one that the search for hops came upon, and the low sites were searched hardest. The cell's lowest were relaxed again at 540 eV. A linear fit of ours, of the hybrids' energies to interatomic distances, then picked any further minima of charge +2 that a hybrid might put under the lowest, and up to three of those were converged too. One was passed over if it lay in another relaxed film, or if its own or a neighbour's undoing showed a gain in r²SCAN, or by that fit one of over half its depth in a hybrid. No value is the fit's. A formation energy has the Fermi level at the same method's conduction edge, with the atoms at rest, counts O from ½O₂ and H from ½H₂, and has Kumagai and Oba's correction for a charge's images, as the mean over the cell's converged structures at that charge. The level is the Fermi level at which the lowest forms that were found at the two charges tie, wherever they lie in the cell. It's counted from that edge, so one in the gap is negative. Lengths, charges and harmonic wavenumbers are r²SCAN's. In, Ga and Zn count as bonded to O within 2.65, 2.35 and 2.5 Å, and to H within 2.45, 2.2 and 2.25. A bond to O is broken or made if it passes that by 0.15 Å on both sides.", "film's_making": "The film is modelled by 7 cubic, periodic and stoichiometric cells of 168 atoms, with no surface and no hydrogen of their own. A learned potential cooled each from a melt, at 10 K/ps from 1,900 to 700 K, at no pressure. 1 more of this film's cells was dropped for beginning to crystallise. r²SCAN relaxed the cells to zero pressure, though a cube keeps a shear stress of about 1 GPa, and aged them: it put a vacancy (neutral, and +2) or a proton at each O, or a hydride beside each metal atom, relaxed, undid that and relaxed again, and kept any form that was over 0.04 eV lower with no O–O or metal–metal bond. A wider search can still find lower ones. A sputtered or ALD film isn't made so, and its structure may differ.", "known_errors": "In six cells of different compositions, r²SCAN's search for the ionised vacancy went on with more starts at every O, about 65% more hops and a longer anneal at 1,000 K, which lowered the lowest site in two, by 0.05 and 0.15 eV (2 and 10% of the long-range barrier). None of those cells was of lowered density. A minimum that is nearer to several relaxed films than to the first takes the greatest of their gains, which may be too much. At the search's own sites every method takes r²SCAN's gain, which the lowest has in about a third of the cells. Some of a site's depth in a hybrid may be a gain of the film's that r²SCAN lacks. The remaining tests were of defects at single sites in such films. Forms in five compositions were relaxed again in cells eight times as large, in r²SCAN at the lower cutoff and with no new search. Some bare vacancies then gave their electrons to the band, and fell by 0.4 to 1.5 eV (30% of r²SCAN's gap or more), so the small cell can hold forms that a film wouldn't. They were all three neutral ones whose filled level lay within 0.3 eV of the conduction edge, three of 13 from there to 0.7, and seven of nine at +1 within 0.6, but none of 13 deeper forms. With electrons kept at the defect, 39 levels moved by 0.05 eV (root mean square; 4% of that gap), and 81 formation energies by 0.06, but 20 others, in which more than five atoms move over 0.5 Å, by 0.18 (15%). At the same structures, 16 r²SCAN levels differed in VASP by 0.04 eV, and 40 formation energies by 0.07 (root mean squares; 3 and 5% of the gap). From each method's conduction edge, 29 levels lay on average 0.57 eV higher in r²SCAN than in the RPA with G₀W₀'s edge, and 0.40 higher in HSE06 (19 and 14% of G₀W₀'s gap). DD-PBE0's and HISS's differed from the RPA's by 2 and 5% of it (root mean squares), though their gaps are 17% wider.", "lab_check": "We found no measured thermodynamic level or formation energy of this defect in an amorphous film, so those and their trends with composition are unchecked. In crystalline ZnO, each method makes the vacancy deep, with no stable +1 charge, as is observed. Its filled level's depth there was 32% (1.0 eV) less than its absorption peak's energy in HSE06, which misses our bar of 0.8 eV, and 9 to 11% less in DD-PBE0 and HISS. With no bar set, 53 neutral vacancies' filled levels in amorphous InGaZnO₄ were compared with the mean optical depths of states in two sorts of transistor, which were put down to vacancies only by comparison with DFT. On average HSE06's were 17 and 31% too shallow, DD-PBE0's 36 and 13% too deep, and HISS's within 15%. HSE06's gap of amorphous InGaZnO₄ is 21% under measured ones, and DD-PBE0's and HISS's are 8 to 9% over.", "cell": {"name": "cell 1", "atoms": "In36 Ga12 Zn24 O96", "side_Å": 12.97, "film's_density_g/cm³": 6.19, "defects_per_cm³": "5e+20"}, "table_in_r²SCAN": {"columns": "the O that was taken out and its metals; after a plain relaxation, the O whose place is vacant, the furthest move of an atom in Å and the energy; and the energy of the lowest minimum that was found with the first O's place vacant. Energies are in eV, over the table's lowest.", "rows": ["72 In3Zn 72 1.2 1.40 1.15", "73 In3 73 1.1 1.23 1.05", "74 InGaZn2 144 2.5 1.41 2.06", "75 InGaZn 75 1.1 1.97 1.57", "76 InZn2 76 1.4 1.34 1.15", "77 In3Zn 76 1.7 1.18 1.66", "78 InGaZn 122 2.0 1.27 1.72", "80 In2GaZn 80 1.2 1.45 1.45", "81 In2Ga 81 0.8 3.98 3.98", "82 In3Zn 82 0.7 2.38 1.70", "83 In2GaZn 83 1.1 1.65 1.60", "84 In3Zn 84 1.3 2.07 1.88", "85 InGa2Zn 85 1.3 1.81 1.81", "86 In2Ga 86 1.2 1.64 1.05", "87 In2GaZn 87 0.9 2.96 2.96", "88 In2Ga 88 0.4 2.15 1.81", "89 InGa2 89 1.1 2.40 2.40", "90 In4 90 1.0 1.75 1.63", "91 In4 91 1.1 1.25 0.83", "92 In3Zn 92 1.1 1.86 1.43", "93 In2Zn 93 0.6 1.89 1.48", "94 In2GaZn 94 0.5 1.05 0.66", "95 GaZn3 95 0.9 2.13 2.09", "96 InGaZn2 96 1.2 0.43 0.00", "97 In2GaZn 97 0.9 2.69 2.63", "98 InGaZn 96 2.1 0.43 none", "99 In3Zn 99 1.5 1.15 1.10", "100 In2Zn2 100 1.2 1.49 1.49", "101 In2Ga 101 0.5 1.90 1.90", "102 In2Zn2 102 1.2 1.19 1.19", "103 Ga2Zn 103 1.0 2.30 1.93", "104 In3Zn 104 0.7 1.94 1.94", "105 In2Zn 105 0.7 1.88 1.32", "106 InGa2 106 1.0 2.70 2.21", "107 InZn2 107 1.3 1.85 1.85", "108 InGaZn2 94 2.1 1.05 2.18", "109 InZn3 109 0.9 1.78 1.67", "110 In2Zn2 110 0.6 1.48 1.48", "111 In2Zn 111 0.9 0.74 0.43", "112 In3Zn 112 1.2 2.21 2.21", "113 In3 113 0.9 1.88 1.88", "114 In3Ga 114 1.1 2.28 2.25", "115 In2Ga 115 1.4 2.33 2.33", "116 In3Zn 116 1.0 1.61 1.04", "117 InGaZn 117 1.3 1.43 1.36", "118 InGaZn 118 0.8 2.86 2.86", "119 In2Zn 119 0.9 2.53 2.01", "120 In2Zn2 120 1.1 1.58 1.57", "121 InGaZn 121 0.9 2.15 1.98", "122 In2Ga 122 0.7 2.15 1.26", "123 In3Ga 123 0.8 2.02 2.01", "124 InGaZn2 165 2.5 0.81 0.78", "125 Ga2Zn 125 1.0 2.55 2.55", "126 In3Zn 144 2.7 1.41 none", "127 In2Ga 127 0.8 2.57 2.57", "129 In3Zn 129 1.0 2.34 2.34", "130 InZn3 130 0.7 1.41 1.37", "131 In3Zn 136 2.2 1.77 none", "132 In3Zn 132 1.0 1.32 1.15", "133 In4 133 0.6 2.91 2.91", "134 InZn2 134 1.0 1.62 1.58", "135 In3Zn 135 0.5 3.06 2.96", "136 In3Zn 136 0.7 1.77 1.77", "137 In2Ga 137 1.1 1.59 1.59", "138 In3 102 1.7 1.19 1.76", "139 In2Zn2 107 1.7 2.51 2.47", "140 In2Ga 140 1.1 1.47 1.47", "141 In2Zn 141 0.6 2.66 0.87", "142 In3 132 1.7 1.51 2.51", "143 In2Ga 143 0.7 2.63 2.44", "144 In3Ga 144 0.5 1.41 1.27", "145 In3Zn 145 0.8 2.06 2.06", "146 In3Zn 91 1.9 1.25 1.48", "147 Ga2Zn 107 2.0 2.96 2.65", "148 In3 134 2.0 1.63 none", "149 In2Zn 149 0.6 2.66 2.66", "150 In3Zn 144 2.0 1.71 2.25", "151 InGaZn 151 0.6 2.29 2.29", "152 In2GaZn 152 1.0 2.30 2.19", "153 In4 153 0.8 1.94 1.94", "154 InGaZn2 105 2.0 2.05 none", "155 InGaZn2 155 0.7 2.35 2.35", "156 Ga2Zn2 156 1.1 2.75 2.75", "157 In2Zn2 157 0.6 1.51 0.87", "158 InGaZn 158 1.0 1.98 1.57", "159 In3Zn 159 1.4 1.90 1.90", "160 In3Zn 160 0.8 2.04 1.98", "161 In2Zn2 161 1.3 3.10 3.10", "162 InGa2 162 1.3 1.83 1.59", "163 In4 163 0.7 2.66 2.66", "164 Zn4 164 1.0 2.51 2.51", "165 InZn3 165 0.6 0.81 0.62", "166 In2Zn2 166 0.9 2.59 2.59", "167 In3Zn 167 0.6 2.69 2.42"], "after_a_plain_relaxation": {"mean_eV": 1.92, "standard_deviation_eV": 0.64, "mean_by_metals_eV": {"InZn3": "1.33 at 3 sites", "InGaZn2": "1.35 at 6 sites", "In3": "1.49 at 5 sites", "InZn2": "1.60 at 3 sites", "InGaZn": "1.80 at 8 sites", "In3Zn": "1.86 at 21 sites", "In3Ga": "1.90 at 3 sites", "In2Zn2": "1.93 at 8 sites", "In2GaZn": "2.01 at 6 sites", "In2Zn": "2.06 at 6 sites", "In4": "2.10 at 5 sites", "In2Ga": "2.24 at 10 sites", "InGa2": "2.31 at 3 sites", "Ga2Zn": "2.60 at 3 sites"}}}, "O_whose_plain_relaxation_failed_or_spanned_the_cell": {"In4": 1, "InGaZn2": 1}, "cell's_gap_eV": {"r²SCAN": 0.98, "HSE06": 2.08, "DD-PBE0": 2.86, "HISS": 2.97, "HSE06, relaxed": 2.13}, "lowest_at_charge_+2": [{"site": "O 96 (InGaZn2)", "its_metals_in_the_perfect_film_(and_how_many_O_each_has)": "Zn at 2.00 Å (4 O), Zn at 2.00 Å (4 O), Ga at 2.09 Å (5 O), In at 2.16 Å (6 O)", "film's_change": {"furthest_move": "Zn by 1.71 Å", "move_over_0.5_Å": "3 Zn, 8 In, 14 O and 1 Ga", "bonds_broken": "11 In–O and 4 Zn–O", "bonds_made": "9 In–O and 6 Zn–O"}, "atoms_within_3.5_Å_xyz": "In 1.14 0.36 0.61; O 0.64 1.20 -1.28; O 0.03 -1.23 1.62; Zn -1.01 -1.90 0.11; O -0.23 1.48 1.79; O -1.18 -1.26 -1.74; In -1.10 0.77 -2.47; O -2.39 1.58 -0.54; Ga -1.35 2.49 0.72; O 3.01 -0.38 0.15; O -2.86 -1.35 0.52; O 2.45 2.06 1.23; In -0.70 0.11 3.38", "formation_energy_eV": {"r²SCAN": 0.95, "HSE06": 1.12, "DD-PBE0": 1.82, "HISS": 2.09, "HSE06, relaxed": 1.17}, "notes": ["Here or in a minimum beside it the film itself has relaxed for good, for which 0.10 eV, from the search, was added to every method's energy."]}, {"site": "O 96 (InGaZn2)", "its_metals_in_the_perfect_film_(and_how_many_O_each_has)": "Zn at 2.00 Å (4 O), Zn at 2.00 Å (4 O), Ga at 2.09 Å (5 O), In at 2.16 Å (6 O)", "film's_change": {"furthest_move": "Zn by 1.72 Å", "move_over_0.5_Å": "3 Zn, 8 In, 14 O and 1 Ga", "bonds_broken": "10 In–O and 4 Zn–O", "bonds_made": "10 In–O and 6 Zn–O"}, "atoms_within_3.5_Å_xyz": "In 1.15 0.34 0.62; O 0.64 1.17 -1.28; O 0.05 -1.28 1.62; Zn -1.02 -1.91 0.11; O -0.23 1.45 1.79; O -1.19 -1.28 -1.74; In -1.11 0.76 -2.47; Ga -1.36 2.44 0.72; O -2.41 1.56 -0.54; O 3.03 -0.38 0.16; O -2.86 -1.36 0.52; In -0.67 0.06 3.37; O 2.45 2.06 1.24; Ga 0.56 3.02 -1.64", "formation_energy_eV": {"r²SCAN": 0.98, "HSE06": 1.19, "DD-PBE0": 1.89, "HISS": 2.19, "HSE06, relaxed": 1.23}, "notes": ["Here or in a minimum beside it the film itself has relaxed for good, for which 0.10 eV, from the search, was added to every method's energy."]}], "lowest_at_charge_0,_from_223_starts": [{"site": "O 96 (InGaZn2)", "trapped_electrons": {"of_the_highest_filled_level": "Zn with 3 O has 15% (and gains 0.36 e), In with 5 O has 14% (and gains 0.52 e), Zn with 3 O has 9% (and gains 0.17 e)", "closest_of_those_metals": "In–Zn at 2.68 Å, against 2.98 in the perfect film"}, "film's_change": {"furthest_move": "O by 1.12 Å", "move_over_0.5_Å": "2 O and 1 Ga", "bonds_broken": "2 In–O", "bonds_made": "2 In–O"}, "atoms_within_3.5_Å_xyz": "Zn 1.44 -0.46 -1.10; In 0.89 -0.75 1.51; Zn -1.02 -1.76 -0.09; O 0.71 1.17 -1.76; O -0.10 1.22 2.01; Ga -1.06 2.22 0.81; O -1.39 -1.19 -1.94; O -2.21 1.50 -0.53; O 2.77 -0.47 0.34; In -1.23 0.89 -2.60; O -0.83 -1.50 2.64; O -2.81 -1.33 0.58; O 1.60 -1.57 -2.65; O 0.01 3.49 -0.06", "formation_energy_eV": {"r²SCAN": 2.69, "HSE06": 2.45, "DD-PBE0": 2.48, "HISS": 2.78, "HSE06, relaxed": 2.43}, "notes": ["Here, in r²SCAN, the highest filled level lies over the conduction edge or within 0.3 eV of it, so in a larger cell the band may take its electrons."]}, {"site": "O 96 (InGaZn2)", "trapped_electrons": {"of_the_highest_filled_level": "Zn with 3 O has 15% (and gains 0.37 e), In with 5 O has 12% (and gains 0.46 e), Zn with 3 O has 10% (and gains 0.21 e)", "closest_of_those_metals": "In–Zn at 2.65 Å, against 2.98 in the perfect film"}, "film's_change": {"furthest_move": "O by 1.09 Å", "move_over_0.5_Å": "1 O", "bonds_broken": "1 In–O", "bonds_made": "1 In–O"}, "atoms_within_3.5_Å_xyz": "Zn 1.37 -0.50 -1.06; In 0.95 -0.78 1.54; Zn -1.02 -1.75 -0.07; O 0.73 1.14 -1.81; O -0.08 1.18 2.01; Ga -1.06 2.16 0.81; O -1.40 -1.20 -1.94; O -2.21 1.49 -0.54; O 2.78 -0.45 0.33; In -1.23 0.87 -2.61; O -0.77 -1.56 2.61; O -2.81 -1.34 0.59; O 0.02 3.41 -0.08; O 1.59 -1.58 -2.64", "formation_energy_eV": {"r²SCAN": 2.69, "HSE06": 2.46, "DD-PBE0": 2.5, "HISS": 2.8, "HSE06, relaxed": 2.45}, "notes": ["Here, in r²SCAN, the highest filled level lies over the conduction edge or within 0.3 eV of it, so in a larger cell the band may take its electrons."]}, {"site": "O 109 (InZn3)", "trapped_electrons": {"of_the_highest_filled_level": "Zn with 3 O has 20% (and gains 0.44 e), In with 3 O has 20% (and gains 0.67 e)", "closest_of_those_metals": "Zn–In at 2.56 Å, against 3.48 in the perfect film"}, "film's_change": {"furthest_move": "Zn by 0.89 Å", "move_over_0.5_Å": "2 Zn, 4 O and 3 In", "bonds_broken": "2 In–O", "bonds_made": "3 In–O and 3 Zn–O"}, "atoms_within_3.5_Å_xyz": "In 0.01 1.34 -0.24; Zn -0.61 -0.45 1.48; O 0.99 -0.62 -2.31; O 2.25 1.27 -0.47; O -0.77 1.43 -2.28; Zn 2.52 -0.48 -1.23; Zn -1.92 -0.24 -2.12; O 0.37 -2.23 1.82; O -2.50 -0.35 1.90; O -0.55 3.15 0.61; Zn 2.71 1.30 1.51; Zn 1.51 -3.11 0.43", "formation_energy_eV": {"r²SCAN": 2.78, "HSE06": 2.61, "DD-PBE0": 2.63, "HISS": 3.01, "HSE06, relaxed": 2.6}}, {"site": "O 119 (In2Zn)", "trapped_electrons": {"of_the_highest_filled_level": "In with 4 O has 18% (and gains 0.68 e), In with 4 O has 11% (and gains 0.38 e), Zn with 3 O has 7% (and gains 0.16 e)", "closest_of_those_metals": "In–In at 2.95 Å, against 3.47 in the perfect film"}, "film's_change": {"furthest_move": "In by 0.32 Å"}, "atoms_within_3.5_Å_xyz": "In 0.94 -0.96 -1.04; In -1.32 0.90 -0.69; Zn 1.01 0.61 1.45; O 2.01 -1.00 1.71; O -0.47 1.25 2.56; O -2.80 0.69 0.85; O -2.29 -0.44 -1.97; O 2.06 2.10 0.88; O -1.16 2.94 -0.39; O 2.39 0.55 -2.07; O -0.55 1.51 -2.80; O 0.69 -3.13 -0.74; Zn 0.66 3.34 0.03; Ga -2.18 0.47 2.59; O 0.13 -1.71 -3.04", "formation_energy_eV": {"r²SCAN": 2.99, "HSE06": 2.81, "DD-PBE0": 2.84, "HISS": 3.26, "HSE06, relaxed": 2.8}}], "level_(+2/0)_from_the_conduction_edge_eV": {"r²SCAN": 0.87, "HSE06": 0.66, "DD-PBE0": 0.33, "HISS": 0.34, "HSE06, relaxed": 0.63}, "methods_agree_on_its_sign": true, "notes": ["The defect was undone at 41 minima of charge +2, and gains of up to 0.21 eV were added back at 50 of all 544."], "run_times": ["rough r²SCAN relaxations of a search, in our DFT code, 116 runs (167 to 168 atoms): 13 to 73 s each on one H200.", "relaxations with a learned potential, and not DFT, 2 runs (167 atoms): 89 to 90 s each on one shared H100.", "anneals by molecular dynamics, and relaxations with a learned potential, and not DFT, 2 runs (167 atoms): 385 to 398 s each on one shared H100.", "r²SCAN single points at the search's sites, with the search for lower states, in our DFT code, 7 runs (167 atoms): 13 to 106 s each on one H200.", "rough r²SCAN relaxations of a search, in our DFT code, 2 runs (167 atoms): 46 to 51 s each on one H100.", "r²SCAN relaxation and single point, in our DFT code, 7 runs (167 to 168 atoms): 12 to 14 s each on one H200.", "single points in HSE06, DD-PBE0, HISS, with the search for lower states, in our DFT code, 18 runs (167 to 168 atoms): 37 to 54 s each on one H200.", "HSE06 relaxation and single point, in our DFT code, 8 runs (167 to 168 atoms): 22 to 41 s each on one H200.", "r²SCAN relaxation and single point, in our DFT code (167 atoms): 17 s on one H100.", "single points in r²SCAN, HSE06, DD-PBE0, HISS, with the search for lower states, in our DFT code (168 atoms): 118 s on one H200.", "single points in HSE06, with the search for lower states, in our DFT code (168 atoms): 37 s on one H200.", "the whole cell's rough r²SCAN force constants, by finite differences, in our DFT code, 13 runs (167 atoms): 117 to 165 s each on one H200.", "r²SCAN saddle search and single point, in our DFT code, 2 runs (167 atoms): 17 to 19 s each on one H100.", "HSE06 saddle search and single point, in our DFT code, 11 runs (167 atoms): 29 to 86 s each on one H200.", "r²SCAN saddle search and single point, in our DFT code, 9 runs (167 atoms): 13 to 18 s each on one H200.", "the whole cell's rough r²SCAN force constants, by finite differences, in our DFT code (167 atoms): 147 s on one H100.", "single points in HSE06, DD-PBE0, HISS, with the search for lower states, in our DFT code (167 atoms): 57 s on one H100.", "the molecule O₂ in each method, in our DFT code (2 atoms): 46 s on one H200."]}